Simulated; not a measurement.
{"formula": "Sc4FeAu", "space_group": "C2/c", "property": "magnetic moments under pressure", "method": {"name": "r²SCAN, from cells of slightly less and more volume with the shape and atoms relaxed, at 0 K", "program": "dft", "known_error": "In our tests of r²SCAN on three strongly magnetic metals, the net moment's fall with pressure was within 12% of the measured one in two of them, but three times too small in YFe₂, and in 29 crystals whose d ln m/d ln V was 1 or more, another meta-GGA found no magnetic order in half, and typically differed by a factor of two in the rest."}, "notes": ["The values leave out spin–orbit coupling.", "The remaining notes are on the crystal's structure and ground state.", "r²SCAN puts the magnetic metals Cr, Fe and Co too low in energy beside many of their compounds, so one that has been made can seem unstable, most of all where that element is among its competing phases.", "r²SCAN can give a metal moments that are too large, or that the real one lacks, and can choose the wrong order."], "values": {"log_moment_slope_with_log_volume": 1.09, "hydrostatic_bulk_modulus_GPa": 68.2}, "structure": {"cell": {"a": 7.91, "b": 11.727, "c": 5.539, "beta": 106.05}, "sites": [["Sc", "8f", 0.1048, 0.1731, 0.0431], ["Sc", "8f", 0.2099, 0.4232, 0.3989], ["Fe", "4e", 0, 0.0012, 0.25], ["Au", "4e", 0, 0.63, 0.25]], "relaxed_in": "r²SCAN", "starting_structure": "a calculated one from the Alexandria database"}, "ground_state": {"method": "r²SCAN", "program": "dft", "energy_above_hull_meV_per_atom": 101, "magnetic_order": "antiferromagnetic"}, "notes_on_the_results": {"notes": ["With 2% less and more volume (steps of 0.02 in ln V), and the shape and atoms relaxed, in the same magnetic order, the pressure changes by +1.43 and −1.30 GPa, which is a bulk modulus of 68.2 GPa. Each 1% of volume changes a by 0.21%, b by 0.28% and c by 0.43%, and the angles too.", "The integral of the spin density's size, which is 0.75 μB per atom, changes by −2.24% when squeezed and by +2.11% when stretched, so d ln m/d ln V is 1.09."]}, "run_times": {"this_property": ["r²SCAN relaxation in a fixed cell, 9 runs (24 atoms, 216 k-points, spin-polarised): from 89 s (2 steps) to 4.8 min (3 steps) on 16 vCPUs, summing to 28 min."]}}